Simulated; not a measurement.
{"formula": "BaGaSbS4", "space_group": "P2_1/m", "property": "orbital make-up of the electronic states", "method": {"name": "r²SCAN+rVV10, with Löwdin's projections of the states", "program": "our DFT code", "known_error": "In our tests on 61 crystals, our DFT code and VASP agreed within 0.05 eV on a centre and 1 point on a share nine times in ten, but another choice of orbitals often changes a share by 10 to 60% of itself, and typically moves a centre by 0.1 eV, or by 0.3 for an early metal's d and 0.7 for a metal's p."}, "notes": ["Our DFT code projects the states on free atoms' orbitals, made orthogonal by Löwdin's method, and our own script averages over energy, so counts and shares are approximate.", "A shell's centre is the mean energy of the middle 80% of its filled states, over all its element's atoms, and its marks are the means around their 10% and 90% points. Its count includes its share of the bonds, so a formally empty shell has one too.", "Energies are from the valence-band top, and states are counted down to −17 eV. A shell may have gaps between its marks, so its centre is a mean and needn't be a level. Weight in a distant band can pull a mark far out, and the centre too.", "The shares of the highest filled and the lowest empty state are means over any states that are degenerate with them. Those within 0.3 eV can differ, since a flatter band nearby can outweigh that state.", "The rest of the states lies in shells that aren't named, such as most elements' outer s, or in no orbital, as between the atoms. Most metals' empty p shells aren't projected on, so their neighbours' counts and shares take in part of that weight.", "The empty d shell of Ba is projected on for the shares, and not for the counts.", "The d shell of Ba is wide enough to take in part of the neighbours' states, so its weight in the filled states can be too high.", "These states are calculated without spin–orbit coupling, which would split Ba 5p and Sb 5p.", "The remaining notes are on the crystal's structure and ground state.", "The gap in r²SCAN+rVV10 is typically 20 to 30% too narrow, by our tests."], "structure": {"cell": {"a": 7.023, "b": 6.743, "c": 8.337, "beta": 107.85}, "sites": [["Ba", "2e", 0.2403, 0.25, 0.4664], ["Ga", "2e", 0.7606, 0.25, 0.816], ["Sb", "2e", 0.275, 0.25, 0.0073], ["S", "2e", 0.884, 0.25, 0.603], ["S", "2e", 0.9622, 0.25, 0.0889], ["S", "4f", 0.46, 0.0084, 0.222]], "relaxed_in": "r²SCAN+rVV10", "starting_structure": "a calculated one from the Alexandria database"}, "values": {"filled_shells": {"Ba 5p": {"electrons_per_atom": 6.0, "centre_eV": -12.27, "lower_mark_eV": -12.9, "upper_mark_eV": -11.4}, "Ga 4s": {"electrons_per_atom": 0.9, "centre_eV": -7.8, "lower_mark_eV": -13.6, "upper_mark_eV": -4.7}, "Ga 4p": {"electrons_per_atom": 1.8, "centre_eV": null, "lower_mark_eV": null, "upper_mark_eV": -1.9}, "Sb 5s": {"electrons_per_atom": 1.8, "centre_eV": -7.98, "lower_mark_eV": -13.5, "upper_mark_eV": -1.3}, "Sb 5p": {"electrons_per_atom": 2.3, "centre_eV": null, "lower_mark_eV": null, "upper_mark_eV": -1.5}, "S 3p": {"electrons_per_atom": 4.8, "centre_eV": -2.0, "lower_mark_eV": -5.0, "upper_mark_eV": -0.4}}, "shares_within_0.3_eV_of_the_valence_band_top_percent": {"S 3p": 88, "Sb 5s": 5, "Ba 5d": 2, "Sb 5p": 2, "Ga 4p": 1, "the rest": 2}, "shares_within_0.3_eV_of_the_conduction_band_bottom_percent": {"Sb 5p": 54, "S 3p": 21, "Ba 5d": 9, "Ga 4s": 2, "Ga 4p": 1, "the rest": 13}, "shares_of_the_highest_filled_state_percent": {"S 3p": 97, "Ba 5d": 1, "the rest": 1}, "shares_of_the_lowest_empty_state_percent": {"Sb 5p": 57, "S 3p": 18, "Ba 5d": 11, "Ga 4s": 1, "Ga 4p": 1, "the rest": 13}}, "ground_state": {"method": "r²SCAN+rVV10", "program": "our DFT code", "energy_above_hull_meV_per_atom": 82, "magnetic_order": "none"}, "notes_on_the_results": {"notes": ["Part of Ga 4p lies far down, among the s bands, which pull its lower mark down to −13.1 eV, and can pull its centre too, which comes out at −6.38 eV, so neither is given as a value.", "Part of Sb 5p lies far down, among the s bands, which pull its lower mark down to −11.7 eV, and can pull its centre too, which comes out at −4.05 eV, so neither is given as a value.", "The highest energy at which Ba 5p holds most of the states is −12.04 eV, with no empty range between that and the next filled states."]}, "run_times": {"this_property": ["Our DFT code, r²SCAN+rVV10 single point with density of states, 2 runs (14 atoms, 4×4×4 k-mesh, 567-point k-mesh for the density of states): 33 to 36 s each on 16 vCPUs (AMD EPYC).", "Of these, the runs added for the analysis of the shells (methods run: r²SCAN+rVV10) used 8.8 vCPU-minutes.", "Of these, the runs added for the analysis of the band edges (methods run: r²SCAN+rVV10) used 9.6 vCPU-minutes.", "A calculation may also rest on runs that weren't added for it."]}}